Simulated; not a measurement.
{"formula": "Rb4Th2(P2Se6)3", "space_group": "P-1", "property": "point defect", "of": {"defect": "I on Se's site", "site": ["Se", "2i", 0.2734, 0.0296, 0.9793]}, "method": {"name": "r²SCAN+rVV10 supercell at one k-point, searched from several starting structures in PBEsol, corrected for its size, and set against HSE06's band edges", "program": "VASP 6.6.1, with our DFT code for the band edges and the permittivity, and pydefect 0.10.1 for the correction"}, "notes": ["Only the nearest neighbours are listed, so longer bonds may be left out.", "The remaining notes are on the crystal's structure and ground state.", "A measured crystal that otherwise matches it is reported with a distortion to a lower symmetry, which the calculated one lacks.", "The gap in r²SCAN+rVV10 is typically 20 to 30% too narrow, by our tests."], "caution": "Some of these results are doubtful; see the notes after them.", "values": {"host_band_gap_eV": 2.33, "stable_charges": [1, -1], "further_charges_may_be_stable": true, "transition_levels": [{"charges": "+1/-1", "above_valence_band_eV": 1.22, "below_conduction_band_eV": 1.11}], "formation_energy_with_fermi_level_at_valence_band_top_eV": {"+1": 0.14, "0": 1.36, "-1": 2.58}, "formation_energy_with_fermi_level_in_mid_gap_eV": 1.31, "growth_for_these_energies": {"favours_the_defect": "most", "chemical_potentials_from_elements_at_0_K_eV": {"I": -1.06, "Se": -0.38}, "in_equilibrium_with": ["I₂ gas at 1000 K and 1 bar", "elemental P", "solid Rb₄P₂Se₆ (structure by analogy)", "solid Rb₂Th₇Se₁₅"]}, "capture_of_a_carrier": {"charge_before": -1, "captures": "hole", "zero_phonon_line_eV": 1.22, "relaxation_energy_eV": 0.53, "mean_phonon_energy_meV": 15, "huang_rhys_factor": 36.0, "classical_barrier_to_nonradiative_capture_eV": 0.23, "emission_peak_if_radiative_eV": 0.7, "emission_width_at_300_K_eV": 0.39}}, "structure": {"cell": {"a": 10.3, "b": 10.546, "c": 16.693, "alpha": 90.4, "beta": 107.74, "gamma": 91.85}, "sites": [["Rb", "2i", 0.0239, 0.2521, 0.0321], ["Rb", "2i", 0.2585, 0.3186, 0.3705], ["Rb", "2i", 0.296, 0.8296, 0.6522], ["Rb", "2i", 0.4541, 0.7394, 0.9597], ["Th", "2i", 0.1948, 0.7755, 0.2784], ["Th", "2i", 0.2266, 0.2813, 0.6705], ["P", "2i", 0.0444, 0.9579, 0.7739], ["P", "2i", 0.0704, 0.5764, 0.4906], ["P", "2i", 0.2154, 0.085, 0.8512], ["P", "2i", 0.2739, 0.5695, 0.1218], ["P", "2i", 0.4599, 0.4948, 0.2152], ["P", "2i", 0.4911, 0.9285, 0.4466], ["Se", "2i", 0.0053, 0.9419, 0.351], ["Se", "2i", 0.0126, 0.2454, 0.4858], ["Se", "2i", 0.0313, 0.5647, 0.3518], ["Se", "2i", 0.0996, 0.7644, 0.7789], ["Se", "2i", 0.1105, 0.2711, 0.8271], ["Se", "2i", 0.1139, 0.0019, 0.1673], ["Se", "2i", 0.1237, 0.5171, 0.1871], ["Se", "2i", 0.2448, 0.4886, 0.0001], ["Se", "2i", 0.2734, 0.0296, 0.9793], ["Se", "2i", 0.2725, 0.5155, 0.5657], ["Se", "2i", 0.2945, 0.1129, 0.5379], ["Se", "2i", 0.2959, 0.7768, 0.1279], ["Se", "2i", 0.3574, 0.4507, 0.8195], ["Se", "2i", 0.3692, 0.7668, 0.4687], ["Se", "2i", 0.3741, 0.0831, 0.7886], ["Se", "2i", 0.3789, 0.0112, 0.3269], ["Se", "2i", 0.4181, 0.2947, 0.2186], ["Se", "2i", 0.468, 0.6175, 0.3277]], "relaxed_in": "r²SCAN+rVV10", "starting_structure": "a measured one from the Crystallography Open Database"}, "ground_state": {"method": "r²SCAN+rVV10", "program": "our DFT code", "energy_above_hull_meV_per_atom": 0, "magnetic_order": "none"}, "notes_on_the_results": {"notes": ["Charges from +1 to −1 were calculated, in a supercell of 60 atoms whose images lie 10.3 Å apart. There, at one mean-value k-point, away from Γ, VASP relaxed 13 defect structures with PBEsol, and then, with r²SCAN+rVV10, the best at each charge that the defect held. A relaxation stops, often at its first step in the second functional, once it is predicted to gain under 4 meV more in the first or 8 meV in the second, and that gain is counted. One that runs out of steps may have up to 50 meV left. The size correction (after Kumagai and Oba) uses a static permittivity of 9.2 to 11.9 by axis. Of three sites it is on the one that is lowest at a charge of +1, by 0.46 and 0.56 eV in PBEsol. Its other charges were started only there, and on another site its levels may differ. Of the 36 sites that Se has, only three were calculated.", "Aligned by the mean electrostatic potential, HSE06's valence-band top lies 0.29 eV below r²SCAN+rVV10's, and its conduction-band bottom 0.26 eV above r²SCAN+rVV10's, whose gap is 1.78 eV with the supercell's settings. These values leave out spin–orbit coupling, which hardly changes the ground state's gap. Unless it is said below, a deep level stays put while those edges move, so its depth changes by that edge's shift.", "The level (+1/−1) takes more than one electron at once, but there the charge 0 lies 0.00 eV higher, so near that a negative U isn't shown.", "At a charge of +1, it has 1 P at 2.49 Å, where Se had 1 P at 2.13 Å. At a charge of −1, it has 4 Se at 3.24 to 3.85 Å, 1 P at 3.29 Å and 2 Rb at 3.46 to 3.71 Å, where Se had 1 P at 2.13 Å and 2 Rb at 3.55 to 3.82 Å, and lies 1.2 Å off the site.", "At a charge of −1 the defect can capture a hole from the valence-band top, which frees 1.22 eV. The atoms then move, by 8.2 amu^½ Å in mass-weighted distance, and give 0.53 eV to phonons, so the emission peaks at 0.70 eV. Of that relaxation, 0.08 eV is the correction for the cell's size, mostly for the ions' polarisation beyond it. The motion and its forces are only those within the cell. By the forces that set off that motion, the phonons' mean energy is 15 meV, and so the Huang–Rhys factor is 36. That makes the band 0.21 eV wide at half its height in the cold, and 0.39 eV at 300 K. The two states' parabolas cross 0.23 eV up, which is the classical barrier to capture without light. Any error in HSE06's gap passes into these energies. This capture is at the level (0/−1), 1.22 eV above the valence-band top and 1.11 eV below the conduction-band bottom. That isn't among the levels above, since the state at a charge of 0 misses being stable by 0.00 eV where it comes nearest. In that state, with one unpaired electron and 63% of the atoms' spin on one I and one P, it has 1 P at 2.81 Å and 1 Se at 3.39 Å, where Se had 1 P at 2.13 Å, and lies 0.5 Å off the site. Stiff modes rule the phonons' mean energy, so the Huang–Rhys factor is a lower bound. The hole is taken from its band's edge, though by this method it first traps itself in this crystal, by perhaps 0.20 eV, which would lower the zero-phonon line by as much. In our tests in GaN, this method's emission peaks were 0.15 to 0.9 eV too low.", "Much of the conduction-band bottom lies on Th, whose 5f levels r²SCAN+rVV10 misplaces, so the defect's levels are less sure than usual.", "I₂ is taken as no richer than at 1000 K and 1 bar, and all else is at 0 K. The supercell's shape and volume were held, and the strain around this I reaches its images, so the formation energies may be too high or too low.", "The remaining notes are on the crystal's structure and ground state.", "The crystal's relaxation began in space group P1 with 60 atoms in the primitive cell, and ended within 0.03 Å of the higher symmetry of space group P-1."], "on_the_method": {"known_error": "Twenty donors' levels were 0.15 eV from measured ones on average, but the seven deeper than 0.1 eV were 0.4 off and the worst 1.4; formation energies were 0.5 eV off for Schottky and Frenkel pairs, nearly all in halides, and a like calculation of neutral oxygen vacancies was 0.8 eV off."}}, "run_times": {"this_property": ["Our DFT code, r²SCAN single point (60 atoms, 9 k-points): 5 s on one H100 GPU.", "Our DFT code, r²SCAN single point (60 atoms, 24 k-points): 73 s on 16 vCPUs (Intel Xeon).", "Our DFT code, r²SCAN single point with band energies, 4 runs (60 atoms): from 32 s (12 k-points, bands at 4 k-points) to 3.4 min (9 k-points, bands at 15 k-points) on 16 vCPUs (AMD EPYC), summing to 7.5 min.", "Our DFT code, HSE06 single point with band energies (60 atoms, 4 k-points, bands at 3 k-points): 37 min on 32 vCPUs (AMD EPYC).", "Our DFT code, r²SCAN DFPT Γ-point phonons, permittivity and Born charges with their ground state (60 atoms, 12 k-points, further k-points of its own for the field's response): 35 s on one H100 GPU.", "pydefect, finite-size charge corrections, 13 runs: 2 to 3 s each on 4 vCPUs (AMD EPYC), summing to 27 s.", "Its runs, timed or not, include those on the perfect crystal, and any on an element, but not those behind its hull of competing phases."]}}